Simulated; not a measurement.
{"material": "amorphous Zn₀.₆Al₀.₄O₀.₇₃N₀.₃₁ on 4H-SiC", "family": "amorphous insulators on GaN and silicon carbide", "design": {"channel": "4H-SiC", "host": "Zn", "guest": "Al", "share": 0.4, "nitrogen": 0.3}, "what": "one periodic stack of amorphous Zn₀.₆Al₀.₄O₀.₇₃N₀.₃₁ and 4H-SiC(0001), with two interfaces", "formula": "Al26Zn39C120H24N24O54Si120", "method": "Quenched from the melt with the learned potential PET-MAD, and partly relaxed in r²SCAN with the channel's inner planes held. The barriers use this stack's line-up, HSE06 edges for the channel, and dielectric-dependent PBE0 edges for the vibrating glass. The channel is two mirrored halves, whose backs are capped with hydrogen and face each other across a gap.", "check_against_measurements": {"summary": "Barriers for holes were compared with 18 photoemission values from three groups, mostly of simple oxides on GaN. A change of insulator within one group's values was 0.63 eV off, against 1.03 eV for predicting no change, but among the metal oxides alone it was hardly better than predicting no change. Barriers for electrons failed the same check (1.6 eV off, no better than no change), and oxynitrides, the interface's own dipole and the other properties are unchecked.", "properties": {"barrier for holes": {"bar": "missed, with an error in a change of 0.63 eV, where 0.5 was allowed and predicting no change gives 1.03", "least_change_taken_as_resolved": "0.65 eV"}}, "failed": {"barrier for electrons": "an error in a change of 1.63 eV, against a bar of 0.50 and 1.60 for predicting no change"}}, "known_limit": "Against 12 measured cases on GaN and SiC, ten of this method's conduction edges were within about 0.8 eV, as often high as low. MgO's was about 3 eV too low, and that of an oxide of Al and Ti 1.5 eV too high. So a change in the barrier for electrons between insulators was no better than predicting none.", "caveats": ["By our own rule, a cell is partly crystallised if its cations' strongest Bragg peak is over half a perfect crystal's. Glassy ones have 0.15 to 0.4 of it, and some lie between.", "The hybrid's gaps of these glasses can miss those of real films by about 2 eV either way. Silica's is 9.9 eV against a measured 8.9 (Afanas'ev and Stesmans, 2000), and MgO's barriers on GaN are 2.3 eV for holes and 0.1 for electrons, against a measured 1.2 and 2.8 (Supardan and colleagues, 2019)."], "quench_ps": 14.1, "partly_crystallised": false, "strongest_bragg_peak_of_the_cations": 0.406, "barriers_ev": {"electrons": -0.5, "holes": 0.977}, "r2scan_gap_at_one_k_point_ev": 0.002, "largest_force_left_ev_angstrom": 0.049, "structure_from_learned_potential": {"lattice_angstrom": [[9.228, 5.328, 0.0], [-9.228, 5.328, 0.0], [0.0, 0.0, 48.521]], "sites_fractional": [["Si", 0.9995, 0.4998, 0.5652], ["Si", 0.1681, 0.8374, 0.5656], ["Si", 0.9983, 0.0026, 0.5627], ["Si", 0.169, 0.333, 0.5647], ["Si", 0.3276, 0.662, 0.5646], ["Si", 0.3348, 0.1644, 0.5657], ["Si", 0.4959, 0.4962, 0.5652], ["Si", 0.6642, 0.829, 0.5674], ["Si", 0.5029, 0.0009, 0.5647], ["Si", 0.6676, 0.3314, 0.565], ["Si", 0.8341, 0.6679, 0.5666], ["Si", 0.8356, 0.1616, 0.5649], ["C", 0.1656, 0.6683, 0.5518], ["C", 0.3353, 0.0002, 0.5517], ["C", 0.1696, 0.1672, 0.5516], ["C", 0.3332, 0.5, 0.5513], ["C", 0.4981, 0.8301, 0.5531], ["C", 0.5, 0.332, 0.5524], ["C", 0.6648, 0.6636, 0.5531], ["C", 0.8285, 0.9952, 0.551], ["C", 0.6701, 0.1662, 0.5519], ["C", 0.8328, 0.5003, 0.5525], ["C", 0.0002, 0.8339, 0.5521], ["C", 0.0002, 0.3317, 0.5524], ["Si", 0.1666, 0.6673, 0.5131], ["Si", 0.3334, 0.9999, 0.5131], ["Si", 0.1676, 0.1669, 0.5129], ["Si", 0.3335, 0.5002, 0.5128], ["Si", 0.4997, 0.8326, 0.5136], ["Si", 0.4999, 0.3331, 0.5133], ["Si", 0.6664, 0.6663, 0.5137], ["Si", 0.8317, 0.9987, 0.5128], ["Si", 0.6674, 0.1666, 0.513], ["Si", 0.8331, 0.5003, 0.5134], ["Si", 0.9999, 0.8329, 0.5132], ["Si", 0.9999, 0.333, 0.5133], ["C", 0.1667, 0.5, 0.5], ["C", 0.3333, 0.8333, 0.5], ["C", 0.1667, 1.0, 0.5], ["C", 0.3333, 0.3333, 0.5], ["C", 0.5, 0.6667, 0.5], ["C", 0.5, 0.1667, 0.5], ["C", 0.6667, 0.5, 0.5], ["C", 0.8333, 0.8333, 0.5], ["C", 0.6667, 1.0, 0.5], ["C", 0.8333, 0.3333, 0.5], ["C", 0.0, 0.6667, 0.5], ["C", 0.0, 0.1667, 0.5], ["Si", 0.1667, 0.5, 0.461], ["Si", 0.3333, 0.8333, 0.461], ["Si", 0.1667, 1.0, 0.461], ["Si", 0.3333, 0.3333, 0.461], ["Si", 0.5, 0.6667, 0.461], ["Si", 0.5, 0.1667, 0.461], ["Si", 0.6667, 0.5, 0.461], ["Si", 0.8333, 0.8333, 0.461], ["Si", 0.6667, 1.0, 0.461], ["Si", 0.8333, 0.3333, 0.461], ["Si", 0.0, 0.6667, 0.461], ["Si", 0.0, 0.1667, 0.461], ["C", 0.1667, 0.6667, 0.448], ["C", 0.3333, 0.0, 0.448], ["C", 0.1667, 0.1667, 0.448], ["C", 0.3333, 0.5, 0.448], ["C", 0.5, 0.8333, 0.448], ["C", 0.5, 0.3333, 0.448], ["C", 0.6667, 0.6667, 0.448], ["C", 0.8333, 0.0, 0.448], ["C", 0.6667, 0.1667, 0.448], ["C", 0.8333, 0.5, 0.448], ["C", 0.0, 0.8333, 0.448], ["C", 0.0, 0.3333, 0.448], ["Si", 0.1667, 0.6667, 0.4091], ["Si", 0.3333, 0.0, 0.4091], ["Si", 0.1667, 0.1667, 0.4091], ["Si", 0.3333, 0.5, 0.4091], ["Si", 0.5, 0.8333, 0.4091], ["Si", 0.5, 0.3333, 0.4091], ["Si", 0.6667, 0.6667, 0.4091], ["Si", 0.8333, 0.0, 0.4091], ["Si", 0.6667, 0.1667, 0.4091], ["Si", 0.8333, 0.5, 0.4091], ["Si", 0.0, 0.8333, 0.4091], ["Si", 0.0, 0.3333, 0.4091], ["C", 1.0, 0.5, 0.3962], ["C", 0.1667, 0.8333, 0.3962], ["C", 0.0, 0.0, 0.3962], ["C", 0.1667, 0.3333, 0.3962], ["C", 0.3333, 0.6667, 0.3962], ["C", 0.3333, 0.1667, 0.3962], ["C", 0.5, 0.5, 0.3962], ["C", 0.6667, 0.8333, 0.3962], ["C", 0.5, 1.0, 0.3962], ["C", 0.6667, 0.3333, 0.3962], ["C", 0.8333, 0.6667, 0.3962], ["C", 0.8333, 0.1667, 0.3962], ["Si", 1.0, 0.5, 0.3572], ["Si", 0.1667, 0.8333, 0.3572], ["Si", 0.0, 0.0, 0.3572], ["Si", 0.1667, 0.3333, 0.3572], ["Si", 0.3333, 0.6667, 0.3572], ["Si", 0.3333, 0.1667, 0.3572], ["Si", 0.5, 0.5, 0.3572], ["Si", 0.6667, 0.8333, 0.3572], ["Si", 0.5, 1.0, 0.3572], ["Si", 0.6667, 0.3333, 0.3572], ["Si", 0.8333, 0.6667, 0.3572], ["Si", 0.8333, 0.1667, 0.3572], ["C", 0.1667, 0.6667, 0.3442], ["C", 0.3333, 0.0, 0.3442], ["C", 0.1667, 0.1667, 0.3442], ["C", 0.3333, 0.5, 0.3442], ["C", 0.5, 0.8333, 0.3442], ["C", 0.5, 0.3333, 0.3442], ["C", 0.6667, 0.6667, 0.3442], ["C", 0.8333, 0.0, 0.3442], ["C", 0.6667, 0.1667, 0.3442], ["C", 0.8333, 0.5, 0.3442], ["C", 0.0, 0.8333, 0.3442], ["C", 0.0, 0.3333, 0.3442], ["H", 0.1667, 0.6667, 0.3222], ["H", 0.3333, 0.0, 0.3222], ["H", 0.1667, 0.1667, 0.3222], ["H", 0.3333, 0.5, 0.3222], ["H", 0.5, 0.8333, 0.3222], ["H", 0.5, 0.3333, 0.3222], ["H", 0.6667, 0.6667, 0.3222], ["H", 0.8333, 0.0, 0.3222], ["H", 0.6667, 0.1667, 0.3222], ["H", 0.8333, 0.5, 0.3222], ["H", 0.0, 0.8333, 0.3222], ["H", 0.0, 0.3333, 0.3222], ["Si", 0.9991, 0.5034, 0.9995], ["Si", 0.1669, 0.8402, 0.9998], ["Si", 0.9998, 0.0061, 0.0014], ["Si", 0.1637, 0.3369, 0.9989], ["Si", 0.3269, 0.6686, 0.0003], ["Si", 0.3308, 0.1687, 0.9993], ["Si", 0.4949, 0.4992, 0.9986], ["Si", 0.658, 0.8348, 0.9992], ["Si", 0.4998, 0.0057, 0.0012], ["Si", 0.6668, 0.3403, 0.9996], ["Si", 0.8369, 0.677, 0.9991], ["Si", 0.832, 0.1697, 0.0009], ["C", 0.1636, 0.6704, 0.0128], ["C", 0.3329, 0.0028, 0.0132], ["C", 0.1651, 0.1708, 0.0133], ["C", 0.3306, 0.5034, 0.0124], ["C", 0.4952, 0.8349, 0.0131], ["C", 0.4979, 0.3359, 0.0131], ["C", 0.6645, 0.6702, 0.0117], ["C", 0.8283, 0.9997, 0.0126], ["C", 0.6665, 0.171, 0.0132], ["C", 0.8349, 0.5076, 0.0125], ["C", 0.0011, 0.8399, 0.0134], ["C", 0.9974, 0.3366, 0.0132], ["Si", 0.166, 0.6672, 0.0518], ["Si", 0.3332, 0.0006, 0.0519], ["Si", 0.1668, 0.1677, 0.0518], ["Si", 0.3329, 0.5002, 0.0514], ["Si", 0.4992, 0.8331, 0.052], ["Si", 0.4996, 0.3339, 0.0515], ["Si", 0.6662, 0.667, 0.0512], ["Si", 0.8322, 0.9995, 0.0519], ["Si", 0.6667, 0.1678, 0.052], ["Si", 0.8336, 0.5014, 0.0515], ["Si", 0.0003, 0.8343, 0.052], ["Si", 0.9996, 0.3341, 0.0518], ["C", 0.1667, 0.5, 0.0648], ["C", 0.3333, 0.8333, 0.0648], ["C", 0.1667, 1.0, 0.0648], ["C", 0.3333, 0.3333, 0.0648], ["C", 0.5, 0.6667, 0.0648], ["C", 0.5, 0.1667, 0.0648], ["C", 0.6667, 0.5, 0.0648], ["C", 0.8333, 0.8333, 0.0648], ["C", 0.6667, 1.0, 0.0648], ["C", 0.8333, 0.3333, 0.0648], ["C", 0.0, 0.6667, 0.0648], ["C", 0.0, 0.1667, 0.0648], ["Si", 0.1667, 0.5, 0.1038], ["Si", 0.3333, 0.8333, 0.1038], ["Si", 0.1667, 1.0, 0.1038], ["Si", 0.3333, 0.3333, 0.1038], ["Si", 0.5, 0.6667, 0.1038], ["Si", 0.5, 0.1667, 0.1038], ["Si", 0.6667, 0.5, 0.1038], ["Si", 0.8333, 0.8333, 0.1038], ["Si", 0.6667, 1.0, 0.1038], ["Si", 0.8333, 0.3333, 0.1038], ["Si", 0.0, 0.6667, 0.1038], ["Si", 0.0, 0.1667, 0.1038], ["C", 0.1667, 0.6667, 0.1168], ["C", 0.3333, 0.0, 0.1168], ["C", 0.1667, 0.1667, 0.1168], ["C", 0.3333, 0.5, 0.1168], ["C", 0.5, 0.8333, 0.1168], ["C", 0.5, 0.3333, 0.1168], ["C", 0.6667, 0.6667, 0.1168], ["C", 0.8333, 0.0, 0.1168], ["C", 0.6667, 0.1667, 0.1168], ["C", 0.8333, 0.5, 0.1168], ["C", 0.0, 0.8333, 0.1168], ["C", 0.0, 0.3333, 0.1168], ["Si", 0.1667, 0.6667, 0.1557], ["Si", 0.3333, 0.0, 0.1557], ["Si", 0.1667, 0.1667, 0.1557], ["Si", 0.3333, 0.5, 0.1557], ["Si", 0.5, 0.8333, 0.1557], ["Si", 0.5, 0.3333, 0.1557], ["Si", 0.6667, 0.6667, 0.1557], ["Si", 0.8333, 0.0, 0.1557], ["Si", 0.6667, 0.1667, 0.1557], ["Si", 0.8333, 0.5, 0.1557], ["Si", 0.0, 0.8333, 0.1557], ["Si", 0.0, 0.3333, 0.1557], ["C", 1.0, 0.5, 0.1685], ["C", 0.1667, 0.8333, 0.1685], ["C", 0.0, 0.0, 0.1685], ["C", 0.1667, 0.3333, 0.1685], ["C", 0.3333, 0.6667, 0.1685], ["C", 0.3333, 0.1667, 0.1685], ["C", 0.5, 0.5, 0.1685], ["C", 0.6667, 0.8333, 0.1685], ["C", 0.5, 1.0, 0.1685], ["C", 0.6667, 0.3333, 0.1685], ["C", 0.8333, 0.6667, 0.1685], ["C", 0.8333, 0.1667, 0.1685], ["Si", 1.0, 0.5, 0.2076], ["Si", 0.1667, 0.8333, 0.2076], ["Si", 0.0, 0.0, 0.2076], ["Si", 0.1667, 0.3333, 0.2076], ["Si", 0.3333, 0.6667, 0.2076], ["Si", 0.3333, 0.1667, 0.2076], ["Si", 0.5, 0.5, 0.2076], ["Si", 0.6667, 0.8333, 0.2076], ["Si", 0.5, 1.0, 0.2076], ["Si", 0.6667, 0.3333, 0.2076], ["Si", 0.8333, 0.6667, 0.2076], ["Si", 0.8333, 0.1667, 0.2076], ["C", 0.1667, 0.6667, 0.2206], ["C", 0.3333, 0.0, 0.2206], ["C", 0.1667, 0.1667, 0.2206], ["C", 0.3333, 0.5, 0.2206], ["C", 0.5, 0.8333, 0.2206], ["C", 0.5, 0.3333, 0.2206], ["C", 0.6667, 0.6667, 0.2206], ["C", 0.8333, 0.0, 0.2206], ["C", 0.6667, 0.1667, 0.2206], ["C", 0.8333, 0.5, 0.2206], ["C", 0.0, 0.8333, 0.2206], ["C", 0.0, 0.3333, 0.2206], ["H", 0.1667, 0.6667, 0.2426], ["H", 0.3333, 0.0, 0.2426], ["H", 0.1667, 0.1667, 0.2426], ["H", 0.3333, 0.5, 0.2426], ["H", 0.5, 0.8333, 0.2426], ["H", 0.5, 0.3333, 0.2426], ["H", 0.6667, 0.6667, 0.2426], ["H", 0.8333, 0.0, 0.2426], ["H", 0.6667, 0.1667, 0.2426], ["H", 0.8333, 0.5, 0.2426], ["H", 0.0, 0.8333, 0.2426], ["H", 0.0, 0.3333, 0.2426], ["Al", 0.9981, 0.1723, 0.9511], ["Zn", 0.8593, 0.5254, 0.6481], ["O", 0.4764, 0.4849, 0.5995], ["Zn", 0.6053, 0.4461, 0.6823], ["O", 0.1931, 0.3424, 0.7206], ["N", 0.9713, 0.3322, 0.7678], ["O", 0.9734, 0.7143, 0.8606], ["Zn", 0.2419, 0.5395, 0.7285], ["Al", 0.8214, 0.9868, 0.6199], ["Zn", 0.9473, 0.8568, 0.8394], ["O", 0.327, 0.4937, 0.7959], ["Zn", 0.6772, 0.1816, 0.9491], ["O", 0.5783, 0.1459, 0.6976], ["Al", 0.0765, 0.6755, 0.8333], ["N", 0.9608, 0.9762, 0.645], ["N", 0.6749, 0.344, 0.965], ["O", 0.4199, 0.1258, 0.6465], ["Al", 0.9327, 0.34, 0.8397], ["Al", 0.3481, 0.8875, 0.8335], ["Al", 0.6019, 0.1896, 0.8377], ["Zn", 0.5202, 0.321, 0.6245], ["O", 0.3265, 0.1615, 0.9665], ["O", 0.5112, 0.3145, 0.9104], ["N", 0.6621, 0.492, 0.6466], ["Al", 0.1219, 0.1919, 0.8392], ["Zn", 0.5351, 0.9732, 0.8884], ["N", 0.4877, 0.3848, 0.766], ["O", 0.775, 0.0221, 0.7773], ["O", 0.3778, 0.2513, 0.6952], ["Zn", 0.4727, 0.0798, 0.7763], ["N", 0.1755, 0.845, 0.6019], ["Zn", 0.1114, 0.176, 0.6297], ["Zn", 0.3936, 0.2758, 0.7978], ["Al", 0.5891, 0.7795, 0.7426], ["Zn", 0.6647, 0.6634, 0.9521], ["Zn", 0.2858, 0.673, 0.8888], ["N", 0.2481, 0.5144, 0.9146], ["N", 0.6293, 0.3409, 0.8604], ["O", 0.1881, 0.3422, 0.5979], ["Zn", 0.0083, 0.8616, 0.6169], ["O", 0.6017, 0.7185, 0.7808], ["O", 0.8395, 0.6825, 0.6002], ["N", 0.9163, 0.7212, 0.6987], ["Al", 0.0166, 0.8669, 0.9496], ["Zn", 0.7503, 0.5204, 0.84], ["N", 0.9552, 0.03, 0.8512], ["Al", 0.6825, 0.3637, 0.897], ["Zn", 0.1282, 0.3513, 0.788], ["Al", 0.7776, 0.0184, 0.8446], ["O", 0.3183, 0.6822, 0.9654], ["O", 0.4866, 0.1799, 0.8114], ["Zn", 0.7391, 0.1368, 0.6744], ["O", 0.7561, 0.7874, 0.7368], ["Al", 0.9789, 0.6976, 0.897], ["Zn", 0.0509, 0.4155, 0.6505], ["Al", 0.3576, 0.9983, 0.6179], ["Al", 0.6518, 0.1061, 0.7276], ["O", 0.5083, 0.0105, 0.5985], ["Al", 0.1537, 0.9783, 0.7979], ["N", 0.4087, 0.8573, 0.9158], ["N", 0.1822, 0.6741, 0.7368], ["O", 0.8195, 0.1489, 0.7115], ["O", 0.512, 0.0014, 0.9672], ["N", 0.2307, 0.2375, 0.871], ["N", 0.2537, 0.7014, 0.8502], ["Zn", 0.245, 0.8881, 0.92], ["Al", 0.7936, 0.6489, 0.7273], ["Zn", 0.1719, 0.359, 0.8894], ["O", 0.9983, 0.0114, 0.9664], ["N", 0.6636, 0.8289, 0.6029], ["O", 0.6843, 0.9937, 0.6442], ["O", 0.6409, 0.4707, 0.7197], ["N", 0.2023, 0.3659, 0.6486], ["Zn", 0.841, 0.8849, 0.7724], ["O", 0.6477, 0.8479, 0.8321], ["Al", 0.7947, 0.1948, 0.7835], ["N", 0.4938, 0.4977, 0.9633], ["N", 0.8527, 0.7025, 0.9635], ["Zn", 0.6505, 0.6434, 0.6232], ["Zn", 0.3258, 0.4475, 0.9425], ["O", 0.7273, 0.0324, 0.8788], ["Al", 0.4727, 0.8392, 0.9494], ["O", 0.9649, 0.8674, 0.7969], ["O", 0.839, 0.1464, 0.599], ["O", 0.441, 0.5988, 0.7384], ["Zn", 0.4899, 0.3159, 0.9485], ["Zn", 0.8315, 0.5172, 0.9479], ["Al", 0.4137, 0.1109, 0.6826], ["O", 0.1921, 0.1585, 0.8077], ["O", 0.1004, 0.6575, 0.9156], ["O", 0.9217, 0.4942, 0.8323], ["O", 0.8397, 0.3134, 0.6523], ["O", 0.1579, 0.8497, 0.9662], ["O", 0.0112, 0.5138, 0.5984], ["Zn", 0.985, 0.2608, 0.7319], ["Zn", 0.9937, 0.529, 0.7673], ["O", 0.6656, 0.3223, 0.5986], ["Zn", 0.379, 0.3266, 0.7316], ["O", 0.6262, 0.8255, 0.9645], ["O", 0.3668, 0.8495, 0.6379], ["Zn", 0.25, 0.7922, 0.7721], ["O", 0.0927, 0.3388, 0.828], ["Al", 0.4649, 0.5421, 0.7718], ["N", 0.7681, 0.1789, 0.8246], ["Zn", 0.4278, 0.2913, 0.8728], ["Zn", 0.249, 0.322, 0.6823], ["O", 0.0085, 0.5139, 0.9653], ["O", 0.7357, 0.2398, 0.9117], ["O", 0.2603, 0.9849, 0.7699], ["O", 0.124, 0.6437, 0.798], ["N", 0.5398, 0.9142, 0.737], ["O", 0.3029, 0.6394, 0.5992], ["Zn", 0.939, 0.8645, 0.6753], ["O", 0.4181, 0.8887, 0.7998], ["Al", 0.853, 0.1876, 0.8962], ["O", 0.1822, 0.8877, 0.8264], ["O", 0.3431, 0.1539, 0.5995], ["O", 0.9891, 0.0162, 0.596], ["Zn", 0.2203, 0.7795, 0.6667], ["O", 0.8292, 0.5559, 0.7561], ["O", 0.9685, 0.3276, 0.8748], ["O", 0.2856, 0.9297, 0.6933], ["Zn", 0.3615, 0.8544, 0.7209], ["Al", 0.331, 0.4973, 0.6201], ["Zn", 0.0659, 0.7099, 0.7133], ["Zn", 0.2692, 0.5834, 0.8227], ["N", 0.0734, 0.612, 0.6501], ["O", 0.8136, 0.543, 0.9079], ["Al", 0.1512, 0.5642, 0.9401], ["Al", 0.657, 0.3895, 0.7525], ["Zn", 0.7281, 0.2111, 0.62], ["Zn", 0.0653, 0.0453, 0.8887], ["Zn", 0.6747, 0.6886, 0.8231], ["O", 0.8371, 0.159, 0.9669], ["N", 0.6603, 0.2173, 0.7592], ["O", 0.9685, 0.15, 0.9162], ["N", 0.1493, 0.3355, 0.9645], ["Al", 0.5239, 0.8312, 0.6294], ["N", 0.06, 0.8889, 0.9126], ["Al", 0.1566, 0.6696, 0.615], ["O", 0.4782, 0.0222, 0.8546], ["O", 0.466, 0.6491, 0.6404], ["Zn", 0.5944, 0.8905, 0.7963]]}, "structure_after_r2scan": {"lattice_angstrom": [[9.228, 5.328, 0.0], [-9.228, 5.328, 0.0], [0.0, 0.0, 48.521]], "sites_fractional": [["Si", 0.9994, 0.4983, 0.5641], ["Si", 0.1691, 0.8357, 0.5657], ["Si", 0.9995, 0.0029, 0.5631], ["Si", 0.1701, 0.3321, 0.5647], ["Si", 0.3288, 0.66, 0.5646], ["Si", 0.3351, 0.1622, 0.5659], ["Si", 0.4973, 0.4949, 0.565], ["Si", 0.6657, 0.8292, 0.5669], ["Si", 0.5028, 0.9993, 0.5643], ["Si", 0.6678, 0.3301, 0.5648], ["Si", 0.8343, 0.6679, 0.5663], ["Si", 0.8346, 0.1609, 0.5653], ["C", 0.1659, 0.6663, 0.552], ["C", 0.3346, 0.9982, 0.5515], ["C", 0.1698, 0.166, 0.5517], ["C", 0.3341, 0.4986, 0.5513], ["C", 0.498, 0.8283, 0.5528], ["C", 0.5001, 0.3302, 0.5525], ["C", 0.6651, 0.6626, 0.5527], ["C", 0.8299, 0.9954, 0.5512], ["C", 0.67, 0.1651, 0.5517], ["C", 0.833, 0.4998, 0.5523], ["C", 0.0009, 0.8338, 0.5524], ["C", 0.0004, 0.3306, 0.5524], ["Si", 0.1668, 0.6672, 0.513], ["Si", 0.3333, 0.9998, 0.513], ["Si", 0.1679, 0.1668, 0.513], ["Si", 0.3337, 0.5001, 0.5128], ["Si", 0.4999, 0.8322, 0.5134], ["Si", 0.4999, 0.3326, 0.5133], ["Si", 0.6666, 0.6663, 0.5135], ["Si", 0.832, 0.999, 0.5128], ["Si", 0.6677, 0.1665, 0.513], ["Si", 0.8332, 0.5004, 0.5132], ["Si", 0.0003, 0.8332, 0.5133], ["Si", 0.9999, 0.3326, 0.5132], ["C", 0.1667, 0.5, 0.5], ["C", 0.3333, 0.8333, 0.5], ["C", 0.1667, 1.0, 0.5], ["C", 0.3333, 0.3333, 0.5], ["C", 0.5, 0.6667, 0.5], ["C", 0.5, 0.1667, 0.5], ["C", 0.6667, 0.5, 0.5], ["C", 0.8333, 0.8333, 0.5], ["C", 0.6667, 1.0, 0.5], ["C", 0.8333, 0.3333, 0.5], ["C", 0.0, 0.6667, 0.5], ["C", 0.0, 0.1667, 0.5], ["Si", 0.1667, 0.5, 0.461], ["Si", 0.3333, 0.8333, 0.461], ["Si", 0.1667, 1.0, 0.461], ["Si", 0.3333, 0.3333, 0.461], ["Si", 0.5, 0.6667, 0.461], ["Si", 0.5, 0.1667, 0.461], ["Si", 0.6667, 0.5, 0.461], ["Si", 0.8333, 0.8333, 0.461], ["Si", 0.6667, 1.0, 0.461], ["Si", 0.8333, 0.3333, 0.461], ["Si", 0.0, 0.6667, 0.461], ["Si", 0.0, 0.1667, 0.461], ["C", 0.1667, 0.6667, 0.448], ["C", 0.3333, 0.0, 0.448], ["C", 0.1667, 0.1667, 0.448], ["C", 0.3333, 0.5, 0.448], ["C", 0.5, 0.8333, 0.448], ["C", 0.5, 0.3333, 0.448], ["C", 0.6667, 0.6667, 0.448], ["C", 0.8333, 0.0, 0.448], ["C", 0.6667, 0.1667, 0.448], ["C", 0.8333, 0.5, 0.448], ["C", 0.0, 0.8333, 0.448], ["C", 0.0, 0.3333, 0.448], ["Si", 0.1667, 0.6667, 0.4091], ["Si", 0.3333, 0.0, 0.4091], ["Si", 0.1667, 0.1667, 0.4091], ["Si", 0.3333, 0.5, 0.4091], ["Si", 0.5, 0.8333, 0.4091], ["Si", 0.5, 0.3333, 0.4091], ["Si", 0.6667, 0.6667, 0.4091], ["Si", 0.8333, 0.0, 0.4091], ["Si", 0.6667, 0.1667, 0.4091], ["Si", 0.8333, 0.5, 0.4091], ["Si", 0.0, 0.8333, 0.4091], ["Si", 0.0, 0.3333, 0.4091], ["C", 1.0, 0.5, 0.3962], ["C", 0.1667, 0.8333, 0.3962], ["C", 0.0, 0.0, 0.3962], ["C", 0.1667, 0.3333, 0.3962], ["C", 0.3333, 0.6667, 0.3962], ["C", 0.3333, 0.1667, 0.3962], ["C", 0.5, 0.5, 0.3962], ["C", 0.6667, 0.8333, 0.3962], ["C", 0.5, 1.0, 0.3962], ["C", 0.6667, 0.3333, 0.3962], ["C", 0.8333, 0.6667, 0.3962], ["C", 0.8333, 0.1667, 0.3962], ["Si", 1.0, 0.5, 0.3572], ["Si", 0.1667, 0.8333, 0.3572], ["Si", 0.0, 0.0, 0.3572], ["Si", 0.1667, 0.3333, 0.3572], ["Si", 0.3333, 0.6667, 0.3572], ["Si", 0.3333, 0.1667, 0.3572], ["Si", 0.5, 0.5, 0.3572], ["Si", 0.6667, 0.8333, 0.3572], ["Si", 0.5, 1.0, 0.3572], ["Si", 0.6667, 0.3333, 0.3572], ["Si", 0.8333, 0.6667, 0.3572], ["Si", 0.8333, 0.1667, 0.3572], ["C", 0.1667, 0.6667, 0.3442], ["C", 0.3333, 0.0, 0.3442], ["C", 0.1667, 0.1667, 0.3442], ["C", 0.3333, 0.5, 0.3442], ["C", 0.5, 0.8333, 0.3442], ["C", 0.5, 0.3333, 0.3442], ["C", 0.6667, 0.6667, 0.3442], ["C", 0.8333, 0.0, 0.3442], ["C", 0.6667, 0.1667, 0.3442], ["C", 0.8333, 0.5, 0.3442], ["C", 0.0, 0.8333, 0.3442], ["C", 0.0, 0.3333, 0.3442], ["H", 0.1667, 0.6667, 0.3222], ["H", 0.3333, 0.0, 0.3222], ["H", 0.1667, 0.1667, 0.3222], ["H", 0.3333, 0.5, 0.3222], ["H", 0.5, 0.8333, 0.3222], ["H", 0.5, 0.3333, 0.3222], ["H", 0.6667, 0.6667, 0.3222], ["H", 0.8333, 0.0, 0.3222], ["H", 0.6667, 0.1667, 0.3222], ["H", 0.8333, 0.5, 0.3222], ["H", 0.0, 0.8333, 0.3222], ["H", 0.0, 0.3333, 0.3222], ["Si", 0.0001, 0.5015, 0.9997], ["Si", 0.1686, 0.8378, 0.9997], ["Si", 0.0011, 0.0034, 0.0013], ["Si", 0.1653, 0.3368, 0.999], ["Si", 0.3282, 0.6664, 0.0005], ["Si", 0.3314, 0.167, 0.9991], ["Si", 0.4979, 0.4969, 0.999], ["Si", 0.6598, 0.8331, 0.9994], ["Si", 0.5004, 0.003, 0.0009], ["Si", 0.6683, 0.3371, 0.9997], ["Si", 0.8382, 0.6746, 0.9991], ["Si", 0.8343, 0.1673, 0.0008], ["C", 0.1649, 0.6685, 0.0128], ["C", 0.3341, 0.0017, 0.0129], ["C", 0.166, 0.1699, 0.0129], ["C", 0.3328, 0.5019, 0.0123], ["C", 0.4962, 0.8333, 0.013], ["C", 0.4991, 0.3331, 0.013], ["C", 0.666, 0.6684, 0.0117], ["C", 0.8302, 0.9979, 0.0126], ["C", 0.6679, 0.1684, 0.0129], ["C", 0.8353, 0.5052, 0.0124], ["C", 0.0025, 0.8378, 0.0132], ["C", 0.9985, 0.3352, 0.0132], ["Si", 0.1662, 0.667, 0.0518], ["Si", 0.3334, 0.0004, 0.0518], ["Si", 0.1669, 0.1675, 0.0517], ["Si", 0.3332, 0.4999, 0.0515], ["Si", 0.4991, 0.8329, 0.052], ["Si", 0.4997, 0.3332, 0.0516], ["Si", 0.6665, 0.6667, 0.0513], ["Si", 0.8324, 0.999, 0.0519], ["Si", 0.6669, 0.1673, 0.0519], ["Si", 0.8337, 0.5011, 0.0515], ["Si", 0.0005, 0.834, 0.052], ["Si", 0.9999, 0.3337, 0.0519], ["C", 0.1667, 0.5, 0.0648], ["C", 0.3333, 0.8333, 0.0648], ["C", 0.1667, 1.0, 0.0648], ["C", 0.3333, 0.3333, 0.0648], ["C", 0.5, 0.6667, 0.0648], ["C", 0.5, 0.1667, 0.0648], ["C", 0.6667, 0.5, 0.0648], ["C", 0.8333, 0.8333, 0.0648], ["C", 0.6667, 1.0, 0.0648], ["C", 0.8333, 0.3333, 0.0648], ["C", 0.0, 0.6667, 0.0648], ["C", 0.0, 0.1667, 0.0648], ["Si", 0.1667, 0.5, 0.1038], ["Si", 0.3333, 0.8333, 0.1038], ["Si", 0.1667, 1.0, 0.1038], ["Si", 0.3333, 0.3333, 0.1038], ["Si", 0.5, 0.6667, 0.1038], ["Si", 0.5, 0.1667, 0.1038], ["Si", 0.6667, 0.5, 0.1038], ["Si", 0.8333, 0.8333, 0.1038], ["Si", 0.6667, 1.0, 0.1038], ["Si", 0.8333, 0.3333, 0.1038], ["Si", 0.0, 0.6667, 0.1038], ["Si", 0.0, 0.1667, 0.1038], ["C", 0.1667, 0.6667, 0.1168], ["C", 0.3333, 0.0, 0.1168], ["C", 0.1667, 0.1667, 0.1168], ["C", 0.3333, 0.5, 0.1168], ["C", 0.5, 0.8333, 0.1168], ["C", 0.5, 0.3333, 0.1168], ["C", 0.6667, 0.6667, 0.1168], ["C", 0.8333, 0.0, 0.1168], ["C", 0.6667, 0.1667, 0.1168], ["C", 0.8333, 0.5, 0.1168], ["C", 0.0, 0.8333, 0.1168], ["C", 0.0, 0.3333, 0.1168], ["Si", 0.1667, 0.6667, 0.1557], ["Si", 0.3333, 0.0, 0.1557], ["Si", 0.1667, 0.1667, 0.1557], ["Si", 0.3333, 0.5, 0.1557], ["Si", 0.5, 0.8333, 0.1557], ["Si", 0.5, 0.3333, 0.1557], ["Si", 0.6667, 0.6667, 0.1557], ["Si", 0.8333, 0.0, 0.1557], ["Si", 0.6667, 0.1667, 0.1557], ["Si", 0.8333, 0.5, 0.1557], ["Si", 0.0, 0.8333, 0.1557], ["Si", 0.0, 0.3333, 0.1557], ["C", 1.0, 0.5, 0.1685], ["C", 0.1667, 0.8333, 0.1685], ["C", 0.0, 0.0, 0.1685], ["C", 0.1667, 0.3333, 0.1685], ["C", 0.3333, 0.6667, 0.1685], ["C", 0.3333, 0.1667, 0.1685], ["C", 0.5, 0.5, 0.1685], ["C", 0.6667, 0.8333, 0.1685], ["C", 0.5, 1.0, 0.1685], ["C", 0.6667, 0.3333, 0.1685], ["C", 0.8333, 0.6667, 0.1685], ["C", 0.8333, 0.1667, 0.1685], ["Si", 1.0, 0.5, 0.2076], ["Si", 0.1667, 0.8333, 0.2076], ["Si", 0.0, 0.0, 0.2076], ["Si", 0.1667, 0.3333, 0.2076], ["Si", 0.3333, 0.6667, 0.2076], ["Si", 0.3333, 0.1667, 0.2076], ["Si", 0.5, 0.5, 0.2076], ["Si", 0.6667, 0.8333, 0.2076], ["Si", 0.5, 1.0, 0.2076], ["Si", 0.6667, 0.3333, 0.2076], ["Si", 0.8333, 0.6667, 0.2076], ["Si", 0.8333, 0.1667, 0.2076], ["C", 0.1667, 0.6667, 0.2206], ["C", 0.3333, 0.0, 0.2206], ["C", 0.1667, 0.1667, 0.2206], ["C", 0.3333, 0.5, 0.2206], ["C", 0.5, 0.8333, 0.2206], ["C", 0.5, 0.3333, 0.2206], ["C", 0.6667, 0.6667, 0.2206], ["C", 0.8333, 0.0, 0.2206], ["C", 0.6667, 0.1667, 0.2206], ["C", 0.8333, 0.5, 0.2206], ["C", 0.0, 0.8333, 0.2206], ["C", 0.0, 0.3333, 0.2206], ["H", 0.1667, 0.6667, 0.2426], ["H", 0.3333, 0.0, 0.2426], ["H", 0.1667, 0.1667, 0.2426], ["H", 0.3333, 0.5, 0.2426], ["H", 0.5, 0.8333, 0.2426], ["H", 0.5, 0.3333, 0.2426], ["H", 0.6667, 0.6667, 0.2426], ["H", 0.8333, 0.0, 0.2426], ["H", 0.6667, 0.1667, 0.2426], ["H", 0.8333, 0.5, 0.2426], ["H", 0.0, 0.8333, 0.2426], ["H", 0.0, 0.3333, 0.2426], ["Al", 0.0031, 0.1687, 0.9513], ["Zn", 0.8792, 0.543, 0.6591], ["O", 0.4824, 0.4869, 0.5991], ["Zn", 0.5965, 0.4214, 0.6824], ["O", 0.2087, 0.3278, 0.7206], ["N", 0.9882, 0.3123, 0.7679], ["O", 0.9922, 0.6983, 0.8609], ["Zn", 0.259, 0.5252, 0.7295], ["Al", 0.8272, 0.9887, 0.6203], ["Zn", 0.9662, 0.8407, 0.8397], ["O", 0.3446, 0.4773, 0.7956], ["Zn", 0.6792, 0.174, 0.949], ["O", 0.5919, 0.1352, 0.6965], ["Al", 0.091, 0.6568, 0.8335], ["N", 0.9682, 0.9684, 0.6455], ["N", 0.6776, 0.3386, 0.9647], ["O", 0.4225, 0.1193, 0.647], ["Al", 0.9473, 0.3232, 0.8392], ["Al", 0.3639, 0.8658, 0.8329], ["Al", 0.6172, 0.1695, 0.8375], ["Zn", 0.5379, 0.3109, 0.6268], ["O", 0.3261, 0.1628, 0.9661], ["O", 0.521, 0.2976, 0.9104], ["N", 0.6741, 0.49, 0.6479], ["Al", 0.1379, 0.1767, 0.839], ["Zn", 0.5472, 0.9576, 0.8886], ["N", 0.5058, 0.3686, 0.7662], ["O", 0.7898, 0.0003, 0.7766], ["O", 0.3926, 0.2426, 0.6953], ["Zn", 0.4886, 0.0611, 0.7761], ["N", 0.1771, 0.8374, 0.602], ["Zn", 0.1266, 0.1717, 0.6279], ["Zn", 0.4115, 0.259, 0.7981], ["Al", 0.6111, 0.7615, 0.7413], ["Zn", 0.6683, 0.663, 0.9525], ["Zn", 0.2905, 0.6609, 0.8895], ["N", 0.2544, 0.4998, 0.9146], ["N", 0.6413, 0.3181, 0.8607], ["O", 0.1907, 0.3408, 0.5979], ["Zn", 0.0144, 0.8585, 0.6173], ["O", 0.622, 0.7061, 0.7793], ["O", 0.8379, 0.6831, 0.6], ["N", 0.923, 0.6867, 0.6948], ["Al", 0.0197, 0.862, 0.9495], ["Zn", 0.7623, 0.4991, 0.8409], ["N", 0.971, 0.0145, 0.8508], ["Al", 0.6937, 0.3502, 0.8973], ["Zn", 0.1468, 0.3318, 0.7877], ["Al", 0.7926, 0.0021, 0.8451], ["O", 0.3203, 0.6743, 0.9655], ["O", 0.5076, 0.1645, 0.8107], ["Zn", 0.7516, 0.1356, 0.6719], ["O", 0.7782, 0.7667, 0.7355], ["Al", 0.9889, 0.683, 0.8975], ["Zn", 0.0786, 0.4215, 0.6548], ["Al", 0.3633, 0.9937, 0.618], ["Al", 0.6707, 0.0923, 0.7256], ["O", 0.5042, 0.002, 0.5975], ["Al", 0.1703, 0.9611, 0.798], ["N", 0.4152, 0.8443, 0.9156], ["N", 0.201, 0.6633, 0.7356], ["O", 0.8394, 0.1469, 0.709], ["O", 0.5118, 0.9958, 0.9668], ["N", 0.2442, 0.2219, 0.8712], ["N", 0.2674, 0.6815, 0.85], ["Zn", 0.2488, 0.8714, 0.9215], ["Al", 0.8074, 0.6236, 0.7258], ["Zn", 0.1827, 0.3436, 0.8892], ["O", 0.0027, 0.0089, 0.9661], ["N", 0.6685, 0.8314, 0.6023], ["O", 0.6966, 0.9794, 0.6461], ["O", 0.6536, 0.4485, 0.7193], ["N", 0.2188, 0.36, 0.6487], ["Zn", 0.8531, 0.8594, 0.773], ["O", 0.6632, 0.8302, 0.8327], ["Al", 0.8099, 0.1724, 0.783], ["N", 0.5002, 0.491, 0.9633], ["N", 0.8549, 0.6986, 0.9631], ["Zn", 0.6563, 0.6367, 0.6237], ["Zn", 0.3336, 0.4385, 0.9424], ["O", 0.7416, 0.0187, 0.8792], ["Al", 0.4745, 0.8317, 0.95], ["O", 0.9819, 0.848, 0.797], ["O", 0.8418, 0.1523, 0.5995], ["O", 0.4586, 0.5797, 0.7382], ["Zn", 0.4956, 0.3104, 0.9483], ["Zn", 0.8356, 0.5141, 0.9481], ["Al", 0.4249, 0.0989, 0.683], ["O", 0.2085, 0.1419, 0.8078], ["O", 0.1092, 0.6414, 0.9161], ["O", 0.9341, 0.4763, 0.8315], ["O", 0.8665, 0.3258, 0.6548], ["O", 0.161, 0.8462, 0.9661], ["O", 0.0047, 0.5047, 0.5981], ["Zn", 0.9983, 0.2463, 0.7315], ["Zn", 0.0037, 0.5056, 0.7691], ["O", 0.6744, 0.3255, 0.5983], ["Zn", 0.3942, 0.3191, 0.7321], ["O", 0.6289, 0.8214, 0.9646], ["O", 0.3815, 0.8506, 0.6381], ["Zn", 0.2614, 0.7726, 0.772], ["O", 0.1095, 0.3242, 0.8278], ["Al", 0.4855, 0.5275, 0.7721], ["N", 0.784, 0.1596, 0.8242], ["Zn", 0.4401, 0.2706, 0.8728], ["Zn", 0.2607, 0.3085, 0.6823], ["O", 0.0084, 0.5084, 0.9655], ["O", 0.7488, 0.2293, 0.912], ["O", 0.2759, 0.9674, 0.7698], ["O", 0.1388, 0.6244, 0.798], ["N", 0.5663, 0.897, 0.7325], ["O", 0.301, 0.6327, 0.5991], ["Zn", 0.9442, 0.8475, 0.6748], ["O", 0.4335, 0.8685, 0.7989], ["Al", 0.8645, 0.1762, 0.8964], ["O", 0.1995, 0.8695, 0.8261], ["O", 0.3407, 0.1475, 0.5997], ["O", 0.9917, 0.0167, 0.5966], ["Zn", 0.2433, 0.7756, 0.6673], ["O", 0.8473, 0.5339, 0.7543], ["O", 0.9809, 0.3121, 0.8743], ["O", 0.2979, 0.9203, 0.6946], ["Zn", 0.3805, 0.8383, 0.7209], ["Al", 0.3385, 0.4935, 0.6196], ["Zn", 0.0823, 0.6955, 0.712], ["Zn", 0.2816, 0.5587, 0.8234], ["N", 0.0909, 0.6105, 0.6508], ["O", 0.8202, 0.5314, 0.9075], ["Al", 0.153, 0.5422, 0.9415], ["Al", 0.6714, 0.3683, 0.752], ["Zn", 0.8349, 0.321, 0.6161], ["Zn", 0.0768, 0.0308, 0.8887], ["Zn", 0.6891, 0.6707, 0.8269], ["O", 0.8422, 0.1565, 0.9667], ["N", 0.6761, 0.1959, 0.7582], ["O", 0.9822, 0.143, 0.9163], ["N", 0.1497, 0.342, 0.9639], ["Al", 0.5364, 0.8323, 0.6301], ["N", 0.0648, 0.874, 0.9126], ["Al", 0.1563, 0.6613, 0.6149], ["O", 0.4943, 0.0009, 0.8537], ["O", 0.4779, 0.6463, 0.6397], ["Zn", 0.611, 0.8708, 0.7967]]}, "definitions": "The barrier for holes is the channel's valence edge less the insulator's, and that for electrons is the insulator's conduction edge less the channel's. By our own rule, the glass's valence edge passes over one filled level for every 20 anions, which in oxides usually puts it 0.2 to 0.7 eV under the highest, and with nitrogen can put it further. Its conduction edge passes over up to as many empty levels that are spread over fewer than ten atoms.", "run_times": ["r²SCAN and HSE06 on the channel's crystal (8 atoms): 8 s on 16 vCPUs (Intel Xeon).", "melt, quench and vibrations of the glass with PET-MAD, 6 runs (143 atoms): 1,953 to 4,898 s each on 4 vCPUs (AMD EPYC, Intel Xeon).", "r²SCAN relaxation of the glass in the DFT code, 6 runs (143 atoms): 219 to 388 s each on 16 vCPUs (AMD EPYC, Intel Xeon).", "levels of the glass in the DFT code, once with HSE06 and twice with dielectric-dependent PBE0, 6 runs (143 atoms): 472 to 660 s each on 16 vCPUs (AMD EPYC).", "melt and quench of the insulator on the channel with PET-MAD, 10 runs (311 atoms): 677 to 2,107 s each on 16 vCPUs (AMD EPYC, Intel Xeon).", "r²SCAN relaxation of the stack in the DFT code, 10 runs (407 atoms): 187 to 512 s each on 16 vCPUs (AMD EPYC)."]}